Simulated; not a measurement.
{"formula": "Ti3IrO", "space_group": "I4/mcm", "property": "Mössbauer parameters", "of": {"nucleus": "193Ir"}, "method": {"name": "r²SCAN", "program": "dft", "known_error": "These runs use the DFT code's usual PAW data, as the ground state did."}, "notes": ["The hyperfine field rests on the calculated magnetic order, leaves out its orbital and dipolar parts, which can be as large, and isn't given as a value. It has hardly been tested at this nucleus, and may be several times off.", "Spin–orbit coupling is left out, which can move the gradients at and beside Ir. In our tests it moved some heavy elements' by next to nothing, and Bi's in Bi₂Se₃ by over half.", "The gradients are those of the magnetic state, whose order, uneven filling of the orbitals or slight distortion can give a site a gradient or an asymmetry that the structure's symmetry forbids."], "caution": "The crystal's structure or ground state is in some doubt; see the notes after the results.", "structure": {"cell": {"a": 5.68, "c": 8.329}, "sites": [["Ti", "4a", 0, 0, 0.25], ["Ti", "8h", 0.1969, 0.6969, 0], ["Ir", "4b", 0, 0.5, 0.25], ["O", "4c", 0, 0, 0]], "relaxed_in": "r²SCAN", "starting_structure": "a calculated one from the Open Quantum Materials Database"}, "values": {"sites": {"Ir": {"isomer_shift_mm_per_s": 1.72, "quadrupole_splitting_mm_per_s": -0.6, "Vzz_1e21_V_per_m2": -3.89, "asymmetry": 0.08, "Vzz_axis": "along c", "contact_hyperfine_field_T": null}}}, "ground_state": {"method": "r²SCAN", "program": "dft", "energy_above_hull_meV_per_atom": 6, "magnetic_order": "antiferromagnetic", "kind_of_order_is_decided_in_this_method": false}, "notes_on_the_results": {"notes": ["The parameters are for atoms at rest. Velocities are for the γ ray of 73 keV. The splitting has the sign of eQVzz, for the ground level's tabulated quadrupole moment Q of +751 mb (Stone, IAEA, INDC(NDS)-0833, 2021).", "At Ir, a coarser mesh of k-points changes the quadrupole splitting by 0.05 mm/s.", "At Ir the calculation gives a contact hyperfine field of zero.", "By Löwdin's projections in the DFT code, Ir's d orbitals hold 7.98 electrons, and dxy + dx²−y² − (dxz + dyz)/2 − dz² is +0.02, with z along the axis of Vzz. These counts move charge from anions to cations, so they compare only between sites with like neighbours, and to about 0.03 electron. A positive imbalance makes Vzz more positive, but uneven p orbitals, which aren't counted, often outweigh it.", "The isomer shift is against Ir metal, from the density at the nucleus by a straight line that is fitted to the measured shifts of 7 sites. So few sites make the known error itself unsure, and five of them are complex ions, which we calculated in salts of our own choice.", "The remaining notes are on the crystal's structure and ground state.", "Another structure of this formula, one from OQMD in space group Cmcm, lies 6 meV per atom below the crystal.", "The magnetic order is undecided, since the lowest states are too close to rank with confidence. Only some starts reach its moments, and DFT often gives such a metal moments that the real one lacks, so this one's may not be real."]}, "run_times": {"this_property": ["r²SCAN single point with electric field gradients (20 atoms, 720 k-points, spin-polarised): 2.6 min on 16 vCPUs (Intel Xeon).", "r²SCAN single point with electric field gradients on a coarser k-mesh as a check (20 atoms, 360 k-points, spin-polarised): 3.6 min on 16 vCPUs (Intel Xeon).", "r²SCAN single point (20 atoms, 360 k-points, spin-polarised): 3.5 min on 16 vCPUs (Intel Xeon).", "Together these used 2.6 vCPU-hours."]}}